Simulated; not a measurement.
{"formula": "C15H24CrN3", "space_group": "R3", "property": "magnetic ground state among collinear orders", "method": {"name": "r²SCAN+rVV10", "program": "dft", "known_error": "On insulators without a U in our tests, it told rightly whether a magnet has a net moment or is an antiferromagnet in 124 of 135, missed measured ordered moments by 0.4 μB on average, and gave an order to 9 of 22 that really have none. Its competing phases and elements may have used any of our builds. Put on one zero, their energies agreed within 0.13 meV per atom in nine of ten, but about one magnetic run in fifty ended in another state."}, "notes": ["The moments are spins alone, and a site's is that within a sphere whose radius is about 0.4 of its atom's shortest bond.", "A label such as C1 counts that element's sites, in the structure's order.", "Without a U, the gap in r²SCAN+rVV10 of a compound with moments on an open d shell can be several times too narrow."], "caution": "Some of these results are doubtful; see the notes after them.", "structure": {"cell": {"a": 13.408, "c": 7.108}, "sites": [["N", "9b", 0.0078, 0.1246, 0], ["H", "9b", 0.0211, 0.2887, 1.0076], ["H", "9b", 0.0221, 0.7358, 0.4858], ["H", "9b", 0.0412, 0.8149, 0.9706], ["H", "9b", 0.0508, 0.2459, 0.7857], ["H", "9b", 0.0984, 0.8652, 0.199], ["H", "9b", 0.1017, 0.0423, 0.2777], ["H", "9b", 0.1497, 0.39, 0.5321], ["H", "9b", 0.2133, 0.7864, 0.8506], ["Cr", "3a", 0, 0, 0.7973], ["C", "9b", 0.0022, 0.8734, 0.6457], ["C", "9b", 0.0113, 0.7981, 0.5633], ["C", "9b", 0.0505, 0.875, 0.0821], ["C", "9b", 0.1164, 0.4456, 0.576], ["C", "9b", 0.1486, 0.0821, 0.1486]], "relaxed_in": "r²SCAN+rVV10", "starting_structure": "a measured one from the Crystallography Open Database"}, "values": {"magnetic_order": "ferromagnetic", "kind_of_order_is_decided_in_this_method": false, "net_moment_μB_per_formula_unit": 3.0, "magnetisation_T": 0.095, "site_moments_μB": {"Cr": 2.32, "C1": -0.04, "C2": 0.03}, "list_of_orders": [{"order": "parallel spins", "energy_meV_per_magnetic_atom": 0}, {"order": "spins opposed in all of the Cr–Cr pairs at 7.11 Å and 1/3 at 8.10 Å", "energy_meV_per_magnetic_atom": 0.3}, {"order": "spins opposed in none of the Cr–Cr pairs at 7.11 Å and 2/3 at 8.10 Å", "energy_meV_per_magnetic_atom": 0.4}, {"order": "spins opposed in all of the Cr–Cr pairs at 7.11 Å and all at 8.10 Å", "energy_meV_per_magnetic_atom": 0.6}]}, "ground_state": {"method": "r²SCAN+rVV10", "program": "dft", "energy_above_hull_meV_per_atom": 296}, "notes_on_the_results": {"notes": ["By their coarse meshes of k-points, the list's energies can be several meV off.", "Its volume ends 6% smaller than in the measured structure from which it began. The calculation leaves out thermal and zero-point expansion.", "The magnetic order is undecided, since the lowest states are too close to rank with confidence. One of them has opposed spins and no net moment, and the values are for another. The spins lie 7.1 Å or more apart and hardly couple, so they would be paramagnetic at all but the lowest temperatures.", "This is the lowest state found from five collinear starts. The list's distances and energies, per Cr, are from rougher runs with fewer k-points, on the structure relaxed from parallel spins. With the full k-points, and relaxed only where that promised a gain, the best other state lies 0.3 meV per Cr higher. The gap depends on the order: in r²SCAN+rVV10 and on the same k-points, another state, with opposed spins and no net moment, has a gap that is 0.06 eV wider. The list leaves out the state without moments, which lies at +2677.", "Other spin states of Cr were relaxed from the one that is given, of a net 3 μB per Cr, with any net moment held. They kept its symmetry, so another distortion could lower them. The state of 1 μB lies 1061 meV per Cr higher."]}}